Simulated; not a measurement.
{"formula": "Mg4Ir7As6", "space_group": "Im-3m", "property": "electric field gradients and quadrupole couplings", "method": {"name": "r²SCAN", "program": "dft", "known_error": "These runs use's own PAW data, which differ from the ground state's."}, "notes": ["The gradients are for atoms at rest. Vzz is the tensor's principal value of largest size. A coupling is the size of eQVzz/h, for the isotope's tabulated quadrupole moment Q (Stone, IAEA, INDC(NDS)-0833, 2021). A site's number counts its element's sites in the structure's order.", "Spin–orbit coupling is left out, which can move the gradients at and beside Ir. In our tests it moved some heavy elements' by next to nothing, and Bi's in Bi₂Se₃ by over half."], "caution": "Some of these results are doubtful; see the notes after them.", "values": {"sites": {"Mg": {"Vzz_1e21_V_per_m2": 3.27, "asymmetry": 0.0, "isotope": "25Mg", "quadrupole_coupling_size_MHz": 15.8, "highest_NQR_line_MHz": 4.73}, "Ir1": {"Vzz_1e21_V_per_m2": 0.0}, "Ir2": {"Vzz_1e21_V_per_m2": 8.17, "asymmetry": 0.0, "Vzz_axis": "along ⟨100⟩", "isotope": "191Ir", "quadrupole_coupling_size_MHz": 161, "highest_NQR_line_MHz": 80.6}, "As": {"Vzz_1e21_V_per_m2": -1.31, "asymmetry": 0.0, "isotope": "75As", "quadrupole_coupling_size_MHz": 9.86, "highest_NQR_line_MHz": 4.93}}}, "structure": {"cell": {"a": 8.116}, "sites": [["Mg", "8c", 0.25, 0.25, 0.25], ["Ir", "2a", 0, 0, 0], ["Ir", "12d", 0.25, 0, 0.5], ["As", "12e", 0.3145, 0, 0]], "relaxed_in": "r²SCAN", "starting_structure": "a measured one from the Crystallography Open Database"}, "ground_state": {"method": "r²SCAN", "program": "dft", "energy_above_hull_meV_per_atom": 6, "magnetic_order": "none"}, "notes_on_the_results": {"notes": ["By Löwdin's projections in the DFT code, Ir2's d orbitals hold 8.26 electrons, and dxy + dx²−y² − (dxz + dyz)/2 − dz² is +0.30, with z along the axis of Vzz. These counts move charge from anions to cations, so they compare only between sites with like neighbours, and to about 0.03 electron. A positive imbalance makes Vzz more positive, but uneven p orbitals, which aren't counted, often outweigh it.", "The gradient at Ir2 is less sure than the known error says.", "At Mg and As, a coarser mesh of k-points may change the gradient by up to a quarter, or by 0.04 × 10²¹ V/m² where it is small."]}, "run_times": {"this_property": ["r²SCAN single point with electric field gradients (17 atoms, 9×9×9 k-mesh): 39 s on 4 vCPUs (Intel Xeon).", "r²SCAN single point with electric field gradients on a coarser k-mesh as a check (17 atoms, 7×7×7 k-mesh): 38 s on 4 vCPUs (Intel Xeon).", "r²SCAN single point (17 atoms, 7×7×7 k-mesh): 18 s on 4 vCPUs (AMD EPYC).", "Together these used 6.3 vCPU-minutes."]}}